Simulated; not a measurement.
{"formula": "Fe4GaAl3", "space_group": "Pmmm", "property": "plasma frequency and Fermi velocity", "method": {"name": "r²SCAN", "program": "The DFT code and BoltzTraP2 26.3.1", "known_error": "In our tests on 28 metals, its plasma frequencies missed the measured ones by 13% in the median and were mostly too high, most of all in the magnets Fe and FeSn, at 1.7 and 2.6 times the measured."}, "notes": ["The sums over the Fermi surface are at 300 K, without spin–orbit coupling. The plasma frequency is Drude's, unscreened. All electrons are taken to have one mean free path λ, which isn't calculated. Correlations that make electrons heavier are left out.", "These are the figures of the magnetic order that is given, and can change much with that order.", "The remaining notes are on the crystal's structure and ground state.", "r²SCAN can give a metal moments that are too large, or that the real one lacks, and can choose the wrong order."], "caution": "Some of these results are doubtful; see the notes after them.", "values": {"plasma_frequency_eV": 2.09, "rms_fermi_velocity_1e5_m_per_s": 3.11, "resistivity_times_mean_free_path_1e-16_ohm_m2": 39.0, "lowest_plasma_frequency_eV": 1.98, "highest_plasma_frequency_eV": 2.19, "resistivity_times_mean_free_path_along_best_axis_1e-16_ohm_m2": 35.6, "resistivity_times_mean_free_path_along_worst_axis_1e-16_ohm_m2": 45.0}, "structure": {"cell": {"a": 3.732, "b": 3.7, "c": 7.403}, "sites": [["Fe", "1a", 0, 0, 0], ["Fe", "1c", 0, 0, 0.5], ["Fe", "2r", 0, 0.5, 0.2508], ["Ga", "1f", 0.5, 0.5, 0], ["Al", "1h", 0.5, 0.5, 0.5], ["Al", "2s", 0.5, 0, 0.2485]], "relaxed_in": "r²SCAN", "starting_structure": "a calculated one from the Alexandria database"}, "ground_state": {"method": "r²SCAN", "program": "dft", "energy_above_hull_meV_per_atom": 0, "magnetic_order": "antiferromagnetic"}, "notes_on_the_results": {"notes": ["The plasma frequency is 2.19 eV along b, 2.08 along c and 1.98 along a, with a root mean square of 2.09.", "The resistivity times λ is 35.6 × 10⁻¹⁶ Ω m² along b, 37.7 along c and 45.0 along a, with a harmonic mean of 39.0.", "A check of the slopes at some points suggests that the interpolation makes the plasma frequency about 6% too low.", "The remaining notes are on the crystal's structure and ground state.", "The crystal's relaxation moved far from the starting structure."]}, "run_times": {"this_property": ["r²SCAN single point with band energies, 35 runs (16 atoms, 450 k-points, spin-polarised): from 19 s (bands at 72 k-points) to 5.0 min (bands at 497 k-points) on 16 vCPUs, summing to 26 min.", "BoltzTraP2, band interpolation and Boltzmann transport, 4 runs (16 atoms, 16 bands): from 3 s (72 irreducible k-points) to 9 s (1,176 irreducible k-points) on 4 vCPUs (Intel Xeon), summing to 19 s.", "BoltzTraP2, band interpolation and Boltzmann transport, 2 runs (16 atoms, 16 bands): 47 s (3,168 irreducible k-points) and 6.9 min (8,450 irreducible k-points) on 32 vCPUs.", "Together these used 11 vCPU-hours."]}}